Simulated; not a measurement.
{"formula": "Ba3Ca3Cr2N8", "space_group": "P2_12_12_1", "property": "band gap under pressure", "method": {"name": "r²SCAN, from cells of slightly less and more volume with the shape and atoms relaxed, at 0 K", "program": "dft", "known_error": "In our tests of r²SCAN on nine mostly stiff crystals without moments, the gap's dE/d ln V was on average 1.0 eV from the measured one and its dE/dP 7 meV per GPa, though a soft crystal's error per GPa can be many times that."}, "notes": ["The remaining notes are on the crystal's structure and ground state.", "The gap in r²SCAN is typically 20 to 30% too narrow, by our tests."], "caution": "Some of these results are doubtful; see the notes after them.", "values": {"gap_slope_with_pressure_meV_per_GPa": 17.1, "gap_slope_with_log_volume_eV": -1.24, "least_direct_gap_slope_with_log_volume_eV": -1.25, "hydrostatic_bulk_modulus_GPa": 73.0}, "structure": {"cell": {"a": 9.392, "b": 10.01, "c": 11.464}, "sites": [["Ba", "4a", 0.0678, 0.0057, 0.3664], ["Ba", "4a", 0.0711, 0.5142, 0.6288], ["Ba", "4a", 0.1211, 0.7221, 0.8952], ["Ca", "4a", 0.1436, 0.2101, 0.1153], ["Ca", "4a", 0.2099, 0.6257, 0.3561], ["Ca", "4a", 0.2194, 0.1292, 0.6484], ["Cr", "4a", 0.036, 0.8447, 0.6275], ["Cr", "4a", 0.0433, 0.3453, 0.3598], ["N", "4a", 0.0541, 0.9791, 0.0852], ["N", "4a", 0.0693, 0.4643, 0.9357], ["N", "4a", 0.0712, 0.7414, 0.2165], ["N", "4a", 0.0761, 0.2418, 0.7912], ["N", "4a", 0.1229, 0.2565, 0.4729], ["N", "4a", 0.125, 0.7537, 0.5208], ["N", "4a", 0.165, 0.9121, 0.7209], ["N", "4a", 0.1726, 0.4018, 0.2629]], "relaxed_in": "r²SCAN", "starting_structure": "a guess, made by putting other elements into another crystal's structure, and relaxing or resizing it with learned potentials"}, "ground_state": {"method": "r²SCAN", "program": "dft", "energy_above_hull_meV_per_atom": 0, "band_gap_eV": 1.92, "magnetic_order": "none"}, "notes_on_the_results": {"notes": ["With 2% less and more volume (steps of 0.02 in ln V), and the shape and atoms relaxed, the pressure changes by +1.53 and −1.39 GPa, which is a bulk modulus of 73.0 GPa. Each 1% of volume changes a by 0.34%, b by 0.28% and c by 0.38%.", "The r²SCAN gap changes by +26 meV when squeezed and by −24 meV when stretched, so dE/d ln V is −1.24 eV and dE/dP is 17.1 meV per GPa.", "The gap stays direct, so the least direct gap has nearly the same slope.", "Its elastic constants didn't settle whether the structure is mechanically stable, and these results are for it with its symmetry kept."]}, "run_times": {"this_property": ["r²SCAN relaxation in a fixed cell, 6 runs (64 atoms, 36 k-points): from 55 s (3 steps) to 3.6 min (5 steps) on 16 vCPUs, summing to 16 min.", "r²SCAN single point with band energies, 3 runs (64 atoms): from 68 s (12 k-points, bands at 20 k-points) to 4.8 min (8 k-points, bands at 64 k-points) on 16 vCPUs (Intel Xeon), summing to 9.0 min.", "Together these used 6.6 vCPU-hours."]}}